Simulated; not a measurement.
{"formula": "Al2SiTe", "space_group": "I-42d", "property": "band gap", "method": {"name": "HSE06, without phonons or spin–orbit coupling, but for the values that name the coupling", "program": "dft", "known_error": "In our tests on 150 semiconductors to which it gave 1 to 4 eV, HSE06 missed the measured gap by 0.3 eV on average, and was up to about 1 eV too narrow in ionic ones."}, "notes": ["The change that spin–orbit coupling makes to the gap is from HSE06 made self-consistent with it.", "In our tests on 16 gaps under 4 eV, HSE06 with the coupling was 0.2 eV narrower than measured on average, and it can be 1 eV narrower in an ionic crystal."], "values": {"band_gap_eV": 1.58, "gap_type": "direct", "valence_top_at": "Γ", "conduction_bottom_at": "Γ", "least_direct_gap_eV": 1.58, "band_gap_with_spin_orbit_eV": 1.45, "least_direct_gap_with_spin_orbit_eV": 1.45}, "structure": {"cell": {"a": 5.94, "c": 11.881}, "sites": [["Al", "8d", 0.2047, 0.25, 0.125], ["Si", "4a", 0, 0, 0], ["Te", "4b", 0, 0, 0.5]], "relaxed_in": "r²SCAN+rVV10", "starting_structure": "a calculated one from the Alexandria database"}, "ground_state": {"method": "r²SCAN+rVV10", "program": "dft", "energy_above_hull_meV_per_atom": 42, "band_gap_eV": 1.23, "band_gap_with_spin_orbit_eV": 1.11, "magnetic_order": "none"}, "run_times": {"this_property": ["HSE06 single point with band energies (8 atoms, 75 k-points, bands at 3 k-points): 74 s on 16 vCPUs (Intel Xeon).", "HSE06 single point (8 atoms, 16 k-points): 6 s on 16 vCPUs (AMD EPYC).", "HSE06+SOC single point (8 atoms, 16 k-points): 42 s on 16 vCPUs (AMD EPYC).", "Together these used 33 vCPU-minutes."]}}